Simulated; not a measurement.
{"fragment": "AlH3(N(CH3)3)", "formula": "AlC3H12N", "face": "Al₃Ti(110)", "about": "Part of a network of reactions for the thermal atomic layer deposition of Al3Ti on itself. The slab was cut from the crystal at rev-vdW-DF2's lattice (a = 3.833, c = 8.610 Å), and is 8.1 Å thick, with its lowest 57% of atoms held and Al outermost. In rev-vdW-DF2 it had the lowest surface energy of 23 endings of 9 low-index faces that aren't polar, each in its smallest cell, at chemical potentials midway between those of the film's equilibria with its two neighbouring solids. In rev-vdW-DF2's tests of this slab with Cl, CO and an adatom, a finer k-mesh than the energies' moved an energy of adsorption by up to 0.03 eV (1.9%), a wider cell (where the site was the same) by 0.007 eV (0.5%), and more held layers by 0.07 eV (4.5%), where the percentages are of those energies' mean size.", "method": "Plane-wave PAW DFT. rev-vdW-DF2 made the structures and vibrations, from starts that learned potentials proposed, and r²SCAN+rVV10, optB88-vdW and RPBE are single points on those structures. optB88-vdW is close kin to rev-vdW-DF2, so their agreement shows little, and RPBE has no dispersion, so it binds large fragments too weakly. A star marks what is adsorbed. Each fragment is alone in its cell on a clean face, where a film that grows is crowded and rough. Energies are electronic, with no zero-point energy unless they say so. The slab is Al66Ti18, with its lowest 48 atoms held, in a cell of 1.40 nm² by 27.5 Å, with a dipole correction. Its k-mesh is 2×2 shifted for structures and 3×3 shifted for energies, which are extrapolated from a Gaussian smearing of 0.2 eV. Each energy had a search for lower electronic states. rev-vdW-DF2's also tested for a magnet, and the other methods have spin only where it found one. Free molecules and solids were relaxed in rev-vdW-DF2 too, in cells and meshes of their own, and each method has one cutoff for them and the slab. Atoms count as bonded within 1.22 times the sum of their covalent radii plus 0.1 Å, and hollows of different stacking aren't told apart. Wavenumbers are with the slab held still, so by the reduced mass the stretch of a bond to one of its atoms is too low, by up to about half where that atom is much the lighter.", "search": "The learned potential PET-MAD relaxed 112 starts, which were made by bringing the free molecule down onto the face, and as that could put its centre on the slab, 72 more that were docked. It then tried 96 changes to the lowest. Another learned potential relaxed 144 more starts. DFT relaxed 5 of the proposed structures.", "known_errors": ["Against 9 binding energies of H, O and small molecules on Ru, Rh and Ir, derived from measurements, the mean absolute error was 0.33 eV (29% of the mean size) in rev-vdW-DF2, 0.49 (43%) in r²SCAN+rVV10, 0.33 (29%) in optB88-vdW and 0.29 (25%) in RPBE. In rev-vdW-DF2, all of them were too strong. RPBE's error is mostly that of NH₃ and two alkanes, which it binds too weakly or not at all. In rev-vdW-DF2, 7 differences between them of over 0.2 eV (0.61 on average) were 25% off, and 100% had the right sign. So rev-vdW-DF2 missed our pass mark (0.2 eV and 25%, with differences under 50% off and 85% right in sign). Trends between faces are barely tested. No measured case had a halogen, a precursor or a large ligand, or was on Mo or a compound.", "In all 26 whole reactions that were checked against tabulated enthalpies (of metal halides, carbonyls and RuO₄), all four methods put the way from the gaseous precursor to the film too far uphill, by a mean 1.6 to 1.9 eV a molecule (47% to 57% of the mean size). Their spread doesn't show this error, and how it's shared among the steps is unknown.", "A random 75 early fragments were searched again, about three times as hard and from another seed. In rev-vdW-DF2 that found a state over 0.1 eV lower (3% of a mean formation energy) in 6 of them, by at most 0.8 eV. The larger ones among them had had about 50 to 65 starts on PET-MAD, where later ones have 112."], "adsorption_energy_eV": {"reaction": "AlH3(N(CH3)3)(g) → AlH3(N(CH3)3)*", "rev-vdW-DF2": -1.46, "r²SCAN+rVV10": -1.67, "optB88-vdW": -1.39, "RPBE": -0.62, "range": "1.05 eV, 82% of their mean size (0.28 eV without RPBE)", "signs": "agree"}, "formation_energy_eV": {"reaction": "Al(solid) + 3 CH4(g) + NH3(g) → AlH3(N(CH3)3)* + 1.5 H2(g)", "rev-vdW-DF2": 1.15, "r²SCAN+rVV10": 1.26, "optB88-vdW": 1.0, "RPBE": 2.75, "range": "1.75 eV, 114% of their mean size (0.26 eV without RPBE)", "signs": "agree"}, "desorption": {"about": "Whole, by detailed balance with an ideal gas, assuming that every collision sticks with no barrier, on 15 sites a nm². It may react sooner. The adsorbate's atoms vibrate harmonically on a rigid slab, with imaginary modes and those under 50 cm⁻¹ raised to that, which understates the entropy of what is loosely bound.", "°C": [200, 300, 400], "rev-vdW-DF2_zero_point_change_on_adsorbing_eV": 0.02, "free_energy_of_adsorption_at_10_Pa_eV": {"rev-vdW-DF2": [-0.11, 0.16, 0.44], "r²SCAN+rVV10": [-0.33, -0.05, 0.22], "optB88-vdW": [-0.04, 0.23, 0.51], "RPBE": [0.72, 0.99, 1.27]}, "log10_rate_constant_per_s": {"rev-vdW-DF2": [2.7, 5.3, 7.1], "r²SCAN+rVV10": [0.4, 3.4, 5.5], "optB88-vdW": [3.5, 6.0, 7.7], "RPBE": [11.6, 12.6, 13.3], "range": [11.2, 9.2, 7.8], "range_without_RPBE": [3.1, 2.6, 2.2]}}, "in_rev-vdW-DF2": {"bonded": "Al to 4 Al and 1 Ti; H to 1 Al (×3)", "bonds_to_the_slab_Å": {"Al1–Al(s)": [2.67, 2.79, 2.79, 3.04], "Al1–Ti(s)": [2.71], "H15–Al(s)": [1.82], "H16–Al(s)": [1.77], "H17–Al(s)": [1.7]}, "own_bonds_Å": {"Al1–N6": 2.12, "C2–N6": 1.49, "N6–C7": 1.49, "N6–C11": 1.49, "Al1–H15": 1.77, "Al1–H16": 1.86, "Al1–H17": 1.99}, "bader_charge_e": -1.18, "bader_charges_e": {"Al1": 1.34, "C2": 0.28, "N6": -1.11, "C7": 0.28, "C11": 0.27}, "work_function_eV": {"clean": 4.3, "with_it": 3.27}, "d_band_centre_of_the_bonded_atoms_when_clean_eV": 1.23, "largest_move_of_a_slab_atom_Å": 0.18, "wavenumbers_cm-1": "53 60 73 122 160 182 233 255 269 303 304 333 415 417 494 534 608 664 777 800 890 969 975 1031 1034 1079 1082 1208 1217 1219 1221 1258 1383 1386 1419 1425 1429 1432 1444 1451 1460 1488 2920 2922 2927 2991 2994 3013 3047 3050 3055", "poses_and_their_eV_above_it_on_the_structures_mesh": [["Al to 4 Al and 1 Ti; H to 1 Al (×3)", 0.0], ["Al to 3 Al and 1 Ti; H to 1 Al (×2); H to 1 Al and 1 Ti", 0.07], ["Al to 3 Al and 1 Ti; H to 1 Al and 1 Ti; H to 1 Al (×2)", 0.07], ["Al to 4 Al and 1 Ti; H to 1 Al (×2); H to 2 Al and 1 Ti", 0.16]], "structure_Å": "Al1 0.00 0.00 1.34; C2 0.56 -1.95 3.56; H3 -0.52 -2.13 3.59; H4 1.00 -2.61 2.80; H5 1.00 -2.18 4.55; N6 0.83 -0.53 3.21; C7 0.20 0.35 4.23; H8 0.60 0.11 5.23; H9 0.40 1.40 3.98; H10 -0.89 0.19 4.23; C11 2.30 -0.33 3.24; H12 2.70 -0.60 4.23; H13 2.53 0.73 3.02; H14 2.77 -0.95 2.47; H15 -1.19 1.24 1.75; H16 -1.26 -1.33 1.69; H17 1.16 1.57 1.71; Ti(s) 0.14 -0.12 -1.37; Al(s) -1.27 -2.18 0.14; Al(s) 1.51 2.00 0.11; Al(s) 1.49 -2.24 -0.09; Al(s) -1.30 1.96 0.08"}, "run_times": ["a search for a fragment's poses with the learned potential PET-MAD (101 atoms): 839 s on 16 vCPUs (AMD EPYC).", "relaxations with a learned potential, and not DFT (101 atoms): 32 s on one shared H100.", "rev-vdW-DF2 relaxation of a slab, 6 runs (84 to 101 atoms): 22 to 2,412 s each on 16 vCPUs (AMD EPYC, Intel Xeon).", "rev-vdW-DF2 single point on a slab, with a search for lower electronic states, 4 runs (84 to 101 atoms): 15 to 2,503 s each on 16 vCPUs (AMD EPYC, Intel Xeon).", "r²SCAN+rVV10 single point on a slab, with a search for lower electronic states, 2 runs (84 to 101 atoms): 85 to 128 s each on 16 vCPUs (AMD EPYC).", "optB88-vdW single point on a slab, with a search for lower electronic states, 2 runs (84 to 101 atoms): 29 to 35 s each on 16 vCPUs (AMD EPYC).", "RPBE single point on a slab, with a search for lower electronic states, 2 runs (84 to 101 atoms): 21 to 29 s each on 16 vCPUs (AMD EPYC).", "rev-vdW-DF2 force constants of an adsorbate by finite differences in the DFT code, 3 runs (101 atoms): 497 to 971 s each on 16 vCPUs (AMD EPYC, Intel Xeon)."]}